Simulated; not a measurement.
{"formula": "AgRhS2", "space_group": "R-3m", "property": "refractive index and optical absorption", "method": {"name": "r²SCAN by independent particles, moved to HSE06's gap, without excitons, local fields, phonons or spin–orbit coupling", "program": "dft", "known_error": "In our tests on 54 crystals with direct gaps over 1.2 eV, it missed the refractive index measured below the gap by 3% on average, while Abbe numbers were about a quarter too high, and absorption near the edge was often only half the measured."}, "notes": ["The onsets share the error of HSE06's gap. In our tests on 13 compounds of Ru, Rh or Os without moments, to which it gave under 2.3 eV, HSE06's gap was always wider than the measured one, by 0.35 eV on average.", "Coordinates of k are in the reciprocal axes of the conventional cell.", "The remaining notes are on the crystal's structure and ground state.", "r²SCAN puts Cu's and Ag's filled d levels too high, so such a compound's gap is typically 0.6 to 1.1 eV too narrow, and can close."], "structure": {"cell": {"a": 3.534, "c": 21.439}, "sites": [["Ag", "3a", 0, 0, 0], ["Rh", "3b", 0, 0, 0.5], ["S", "6c", 0, 0, 0.1107]], "relaxed_in": "r²SCAN", "starting_structure": "a calculated one from the Open Quantum Materials Database"}, "values": {"refractive_index_at_long_wavelengths": 3.17, "electronic_permittivity": 10.0, "refractive_index_at_589_nm": 3.94, "refractive_index_at_589_nm_by_polarisation": {"across c": 3.79, "along c": 4.22}, "birefringence_at_long_wavelengths": 0.009, "birefringence_at_589_nm": 0.431, "abbe_number": null, "onset_of_direct_absorption_at_1_per_μm_eV": 2.15, "onset_above_band_gap_eV": 0.51, "onset_of_direct_absorption_at_10_per_μm_eV": 2.31, "direct_absorption_at_589_nm_per_μm": 0, "efficiency_of_an_ideal_solar_cell_0.5_μm_thick_by_direct_absorption_percent": 14.0}, "ground_state": {"method": "r²SCAN", "program": "dft", "energy_above_hull_meV_per_atom": 0, "magnetic_order": "none"}, "notes_on_the_results": {"notes": ["Every transition is moved up by 0.96 eV, which makes the least direct gap 2.15 eV, as in HSE06. The band gap in HSE06 is 1.64 eV, and without phonons nothing is absorbed between the two.", "The transition across r²SCAN's least direct gap, at a point near k = (0, 0.28, 0.95), is allowed: its Kane energy 2|p|²/m is 1.12 eV, as a mean over polarisations (0.34 across c and 2.7 along c).", "The polarisations' onsets lie close together: their spread, from where one reaches 1 per μm to where all do, is 0.01 eV.", "Up to 9 eV, the mean ε₂, smoothed, has peaks of 14 at 3.8 eV and 11 at 4.7 eV.", "The mean index rises by 0.6705 from 656 to 486 nm, for an Abbe number of 4.4, which doesn't count, since the crystal absorbs at or near those wavelengths.", "Sunlight (AM1.5G) offers 24.4 mA/cm² above the band gap of 1.64 eV, of which a film 500 nm thick on a mirror, with no reflection at its front, absorbs 11.5 by direct transitions. With only the radiative loss of a perfect absorber with that gap, a film's efficiency would be 14.0%. With so indirect a gap a real film also absorbs with a phonon's help, as silicon does, and could be far more efficient."]}, "run_times": {"this_property": ["HSE06 single point with band energies (4 atoms, 256 k-points, bands at 4 k-points): 16 s on 16 vCPUs (AMD EPYC).", "r²SCAN single point with independent-particle optics, 2 runs (4 atoms, 256 k-points): 6 s (1 k-point for the optics, 12 empty bands) and 2.1 min (21 empty bands) on 4 vCPUs (AMD EPYC).", "Together these used 13 vCPU-minutes."]}}